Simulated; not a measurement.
{"formula": "C10H16O2", "space_group": "Cc", "property": "refractive index and optical absorption", "method": {"name": "r²SCAN+rVV10 by independent particles, moved to HSE06's gap, without excitons, local fields, phonons or spin–orbit coupling", "program": "dft", "known_error": "In our tests on three crystals of molecules or rare-gas atoms the refractive index was 6 to 9% too high, partly because their relaxed cells are denser than the measured ones."}, "notes": ["The onsets rest on HSE06's gap, which is too narrow in such crystals, and leave out excitons, which lower a real edge and so take back much of that error, or reverse it. In our two tests, that gap lay 0.3 and 0.4 eV above the measured edge of absorption.", "Coordinates of k are in the reciprocal axes of the conventional cell.", "The remaining notes are on the crystal's structure and ground state.", "In a crystal of molecules, the gap in r²SCAN+rVV10 was typically 35 to 45% narrower than by G₀W₀ in our tests."], "caution": "Some of these results are doubtful; see the notes after them.", "structure": {"cell": {"a": 16.538, "b": 5.752, "c": 10.783, "beta": 125.23}, "sites": [["C", "4a", 0, 0.005, 0], ["C", "4a", 0.0429, 0.098, 0.9168], ["C", "4a", 0.0528, 0.2179, 0.586], ["C", "4a", 0.1539, 0.1371, 0.0275], ["C", "4a", 0.1637, 0.1779, 0.6963], ["C", "4a", 0.2116, 0.0807, 0.6209], ["C", "4a", 0.2138, 0.2578, 0.5173], ["C", "4a", 0.3185, 0.2878, 0.5645], ["C", "4a", 0.3217, 0.0191, 0.7374], ["C", "4a", 0.3722, 0.0708, 0.6576], ["H", "4a", 0.0093, 0.1373, 0.0808], ["H", "4a", 0.0078, 0.2629, 0.8611], ["H", "4a", 0.0246, 0.2797, 0.6504], ["H", "4a", 0.0277, 0.0244, 0.328], ["H", "4a", 0.0402, 0.3558, 0.5068], ["H", "4a", 0.1674, 0.2721, 0.1092], ["H", "4a", 0.1755, 0.0439, 0.7787], ["H", "4a", 0.1802, 0.4624, 0.8111], ["H", "4a", 0.1859, 0.2029, 0.9696], ["H", "4a", 0.3216, 0.3229, 0.4682], ["H", "4a", 0.3304, 0.1617, 0.2743], ["H", "4a", 0.3529, 0.1302, 0.8373], ["H", "4a", 0.347, 0.4433, 0.6374], ["H", "4a", 0.3599, 0.0722, 0.0813], ["H", "4a", 0.4204, 0.4738, 0.9209], ["H", "4a", 0.452, 0.0964, 0.7363], ["O", "4a", 0.1419, 0.3552, 0.4089], ["O", "4a", 0.2152, 0.3848, 0.7743]], "relaxed_in": "r²SCAN+rVV10", "starting_structure": "a measured one from the Crystallography Open Database"}, "values": {"refractive_index_at_long_wavelengths": 1.62, "electronic_permittivity": 2.62, "refractive_index_at_589_nm": 1.63, "refractive_index_at_589_nm_by_polarisation": {"at 12° from c": 1.62, "along b": 1.63, "at 47° from a": 1.64}, "birefringence_at_long_wavelengths": 0.023, "birefringence_at_589_nm": 0.024, "abbe_number": 67, "onset_of_direct_absorption_at_1_per_μm_eV": 5.44, "onset_above_band_gap_eV": 0.15, "onset_of_direct_absorption_at_10_per_μm_eV": 7.11, "direct_absorption_at_589_nm_per_μm": 0, "efficiency_of_an_ideal_solar_cell_0.5_μm_thick_by_direct_absorption_percent": 0.0}, "ground_state": {"method": "r²SCAN+rVV10", "program": "dft", "energy_above_hull_meV_per_atom": 105, "magnetic_order": "none"}, "notes_on_the_results": {"notes": ["Every transition is moved up by 1.31 eV, which makes the least direct gap 5.34 eV, as in HSE06. The band gap in HSE06 is 5.29 eV, and without phonons nothing is absorbed between the two.", "The transition across r²SCAN+rVV10's least direct gap, at a point near k = (0, 0.29, 0), is forbidden or nearly so: its Kane energy 2|p|²/m is under 0.01 eV. No transition at that point up to 3.0 eV higher has a mean Kane energy of 1 eV.", "Some polarisation reaches 1 per μm at 5.36 eV, but from 5.57 to 5.83 eV none does, and only at 6.03 eV do they all. The first polarisation lies along b and the last at 53° from c, 90° apart. In between, the strongest absorption falls back to 0.00 per μm, at 5.74 eV.", "Up to 12 eV, the mean ε₂, smoothed by 0.1 eV, has peaks of 0.15 at 6.0 eV, 0.37 at 7.1 eV, 1.2 at 8.0 eV and 0.99 at 8.8 eV.", "A weaker band lies below the main absorption, and the onset at 1 per μm may be either's.", "The remaining notes are on the crystal's structure and ground state.", "Its volume ends 6% smaller than in the measured structure from which it began. The calculation leaves out thermal and zero-point expansion."]}, "run_times": {"this_property": ["HSE06 single point with band energies (56 atoms, 24 k-points, bands at 8 k-points): 74 s on 16 vCPUs (Intel Xeon).", "r²SCAN+rVV10 single point with independent-particle optics (56 atoms, 45 k-points, 184 bands, k·p interpolation between the k-points): 67 s on 16 vCPUs (Intel Xeon).", "r²SCAN+rVV10 single point with independent-particle optics (56 atoms, 45 k-points, 1 k-point for the optics, 78 empty bands): 53 s on 16 vCPUs (Intel Xeon).", "Together these used 52 vCPU-minutes."]}}